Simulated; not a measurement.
{"formula": "Fe2B2O5", "space_group": "P-1", "property": "relaxed structure and ground state", "method": {"name": "AM05", "program": "VASP 6.6.1", "in_general": "The crystal is relaxed with density functional theory in VASP, a plane-wave PAW code, using AM05, a GGA functional, with spin. DFT starts from a learned potential's guess (PET-MAD or PET-OMat) where that lies near the starting structure, and from the starting structure too where the guess goes far. A few collinear magnetic orders are tried wherever a moment survives, and the relaxation keeps the starting symmetry unless such an order lowers it. All this is at 0 K, for perfectly ordered crystals, without zero-point energy, spin–orbit coupling, a Hubbard U or long-range dispersion forces. VASP gives the energies, forces and stresses, and our own optimiser moves the atoms and the cell, with the stress corrected for the finite cutoff."}, "structure": {"cell": {"a": 3.068, "b": 6.501, "c": 8.842, "alpha": 102.84, "beta": 88.64, "gamma": 94.08}, "sites": [["Fe", "2i", 0.2068, 0.3668, 0.1163], ["Fe", "2i", 0.219, 0.7835, 0.6773], ["B", "2i", 0.3211, 0.3076, 0.6312], ["B", "2i", 0.3481, 0.8677, 0.1664], ["O", "2i", 0.2601, 0.0717, 0.1642], ["O", "2i", 0.2497, 0.2719, 0.478], ["O", "2i", 0.2851, 0.5011, 0.732], ["O", "2i", 0.2641, 0.6918, 0.0522], ["O", "2i", 0.4479, 0.1414, 0.6944]], "relaxed_in": "AM05", "starting_structure": "a calculated one from the Materials Project", "before_relaxation": {"space_group": "P-1", "cell": {"a": 3.212, "b": 6.18, "c": 9.302, "alpha": 104.31, "beta": 90.26, "gamma": 91.57}, "sites": [["Fe", "2i", 0.241, 0.363, 0.1009], ["Fe", "2i", 0.2489, 0.7955, 0.6412], ["B", "2i", 0.3022, 0.3229, 0.6447], ["B", "2i", 0.3427, 0.8731, 0.1682], ["O", "2i", 0.2337, 0.0867, 0.178], ["O", "2i", 0.2376, 0.2768, 0.4969], ["O", "2i", 0.2536, 0.527, 0.7396], ["O", "2i", 0.2562, 0.6892, 0.0566], ["O", "2i", 0.4327, 0.1441, 0.703]]}}, "values": {"volume_Å3_per_atom": 9.53, "density_g_per_cm3": 4.13, "band_gap_eV": 0.2, "least_direct_gap_eV": 0.35, "magnetic_order": "antiferromagnetic", "net_spin_moment_μB_per_formula_unit": 0.0, "largest_atomic_spin_moment_μB": 3.34}, "notes_on_the_results": {"notes": ["Relaxed Fe₂B₂O₅: space group P-1, 18 atoms in the primitive cell, 9.53 Å³ per atom, 4.13 g/cm³", "Neighbours: Fe1 and Fe2 have 6 O at 1.97 to 2.35 Å and 1 Fe at 2.55 Å [FeO₆ octahedron, uneven bonds, angles 61 to 105°]. B1 and B2 have 3 O at 1.34 to 1.41 Å. O1, O3 and O4 have 1 B at 1.36 to 1.38 Å and 3 Fe at 2.02 to 2.30 Å. O2 has 1 B at 1.34 Å and 2 Fe at 1.97 and 2.10 Å. O5 has 2 B at 1.40 and 1.41 Å (134° apart) and 1 Fe at 2.35 Å.", "Elemental O couldn't be calculated in AM05, so there is no formation energy.", "Magnetism: antiferromagnetic, with no net moment. Spins are parallel out to 3.38 Å, and opposed in all of the Fe2–Fe2 pairs at 4.43 Å and in all at 4.68 Å. The spins form alternating (011) layers, 4.6 Å apart. The moments within atomic spheres, whose radii are about 0.4 of each atom's shortest bond and so grow with it, are Fe1 ±3.34, Fe2 ±3.31, O1 ±0.11, O2 ±0.08, O3 ±0.12, O4 ±0.09 μB.", "This is the lowest state found from 35 collinear starts. On the structure relaxed from parallel spins, rougher runs with fewer k-points give the states these energies in meV per Fe, by the share of pairs that are opposed: this order (none of Fe1–Fe2 at 2.55 Å, none of Fe1–Fe1 at 3.30 Å, all of Fe2–Fe2 at 4.43 Å, all of Fe1–Fe2 at 4.79 Å and none at 4.82 Å), −13.1; none of Fe1–Fe2 at 2.55 Å, all of Fe1–Fe1 at 3.30 Å, all of Fe2–Fe2 at 4.43 Å, none of Fe1–Fe2 at 4.79 Å and none at 4.82 Å, −11.0; none of Fe1–Fe2 at 2.55 Å, all of Fe1–Fe1 at 3.30 Å, all of Fe2–Fe2 at 4.43 Å, all of Fe1–Fe2 at 4.79 Å and none at 4.82 Å, −9.4; parallel, 0; all of Fe1–Fe2 at 2.55 Å, none of Fe1–Fe1 at 3.30 Å, none of Fe2–Fe2 at 4.43 Å, all of Fe1–Fe2 at 4.79 Å and all at 4.82 Å, +337. With the full k-points, and relaxed only where that promised a gain, this state lies 13.9 meV per Fe below parallel spins. Relaxing this order promised next to no gain, so its structure is the one to which the parallel start relaxed. The list leaves out further states, from −8.6 up.", "Band gap (AM05): 0.20 eV, indirect. The least direct gap is 0.35 eV. That is in the zone of the magnetic cell, which is twice as large as the crystal's primitive cell and folds its bands."]}, "run_times": {"this_calculation": ["The learned potential PET-OMat, first guess at the structure, which DFT may not use (18 atoms): 10 s on 4 vCPUs (AMD EPYC).", "VASP, AM05 single point, 44 runs: from 51 s (18 atoms, 30 k-points, spin-polarised, light settings) to 25 min (36 atoms, 36 k-points, spin-polarised, light settings) on 32 vCPUs, summing to 4.3 h.", "The learned potential PET-OMat, finite-difference Hessian to precondition DFT's relaxation, 2 runs (18 atoms): 14 to 16 s each on 4 vCPUs (AMD EPYC).", "VASP, AM05 relaxation, 2 runs (18 atoms, spin-polarised): 5.1 min (60 k-points, 3 steps) and 48 min (120 k-points, 14 steps) on 32 vCPUs (AMD EPYC).", "VASP, AM05 single point with band energies (36 atoms, 60 k-points, bands at 264 k-points, spin-polarised): 2.0 h on 32 vCPUs (AMD EPYC).", "Together these used 230 vCPU-hours."]}}